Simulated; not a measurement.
{"subject": "Diffusion of In along the Σ9 (114)[1-10] symmetric tilt boundary of Cu (fcc)", "series": ["Solutes and the host's own atoms diffusing along the Σ9 (114)[1-10] symmetric tilt boundary of Cu (fcc), in which the moving element changes", "Diffusion of In along grain boundaries of Cu (fcc), in which the boundary changes", "Diffusion of In along the Σ9 (114)[1-10] symmetric tilt boundary of metals, in which the host changes"], "method": "Plane-wave PAW r²SCAN, at a cutoff of 450 eV, with no spin–orbit coupling, zero-point energy, tunnelling or entropy. The periodic cell has 216 sites and one defect, 10.1 Å from its images. Its size is fixed, as are the atoms at its second boundary, 11.5 Å away. The perfect crystal's cell has 108 sites, and meshes that are about as dense. A learned potential proposed the defect's forms and the hops between them, some of several atoms at once, within about 4.5 Å of the boundary. An optimiser of ours then relaxed on r²SCAN's forces the forms that might be lowest, and the forms and saddles of the lowest routes, aiming at 0.03 eV/Å, on 4 k-points and with a Gaussian smearing of 0.25 eV. Those runs had no spin. It passed by those of the host's hops that the potential, corrected by the case's DFT results, put about 0.3 eV or more under their route's top. Hops in which atoms pass from site to site in a ring round the cell were left out. Each relaxed hop was traced from end to end, in steps that move no atom by more than about 1 Å, so a short one may have no points but its ends and its top. No frequencies were calculated. Each energy is a single point on 24 k-points, with a search for lower electronic states, extrapolated from a smearing of 0.15 eV. There the program solves a few k-points and interpolates to the rest, and the search's trials take a coarser mesh. The other methods are such single points on r²SCAN's deciding structures, on 24 k-points, scaled to their own volume of Cu: PBEsol (360 eV, lengths × 0.9964) and RPBE (360 eV, lengths × 1.0269). Lengths, charges and moments are r²SCAN's. A route is a chain of hops that carries In on without end, at least partly along the named direction, and its migration barrier is its highest point over that defect's lowest form. A guest and its vacancy or extra atom travel together, within about half the cell's width, so routes on which they part are left out. Each activation energy counts from the lowest state in its own cell, so where the boundary binds the mover it can have a higher one than the crystal and still carry more. An activation energy adds the cost of forming that defect from the lowest state of In in the same cell, with the host's atoms taken from or given to the perfect crystal.", "known_errors": "In random cases without a gap, a second search, twice as hard and on another potential, changed the easiest direction's value by 0.03 eV on average (2% of the mean value), and by over 0.1 eV in 4 of 32, and the other direction's by 0.02 eV on average (1% of the mean value), and by over 0.1 eV in 3 of 32. In tests, mostly of metals' grain boundaries, a new search in a cell of about twice the area changed the easiest direction's value by 0.15 eV on average (8% of the mean value), and by over 0.1 eV in 7 of 12, and the other direction's by 0.13 eV on average (6% of the mean value), and by over 0.1 eV in 3 of 11. One ordered boundary or interface at 0 K isn't a real one, which is more disordered and has many routes.", "lab_check": "This sort missed its lab check, of activation energies in metals. Differences between guests in one metal were off by 0.41 eV, or 148% of their measured size. Differences between metals' self-diffusion were off by 0.50 eV, or 54% of their measured size. Most guests' measurements are of the triple product, which includes segregation, and were compared with the route's top over the guest in the perfect crystal. The median of three of our higher-energy boundaries stood for a polycrystal. Each was taken in its easiest direction, though a real polycrystal needs the harder ones too.", "clean_boundary": {"method": "r²SCAN", "crystal": "fcc", "sigma": 9, "disorientation_deg": 38.94, "energy_J_m2": 0.664, "excess_volume_A": 0.12, "work_of_separation_J_m2": 3.12, "roomiest_hole_radius_A": 1.9, "roomiest_hole_radius_in_the_bulk_A": 1.79, "repeat_in_coincidence_cells": 1, "found_by": "A search of 12,279 trials on interatomic potentials, ranked by the learned PET-MAD, varied the grains' slide, the boundary's number of atoms and its repeat, at the crystal's composition. r²SCAN relaxed the lowest candidates, and this is the lowest of those that ended soundly, or the simplest that ties with it."}, "doubts": ["Some of these results are doubtful; see the notes after them."], "in_the_perfect_crystal": [{"defect": "In on a site", "searched": {"PET-MAD": {"starts": 5, "forms": 1}, "r²SCAN": {"forms": 1}}, "forms": [{"form": "A", "In": {"neighbours_A": {"Cu": [2.61, 2.61, 2.61, 2.61, 2.61, 2.62, 2.62, 2.62, 2.62, 2.62, 2.62, 2.62]}, "next_atom_beyond_those_A": 3.58, "Voronoi_volume_A3": 12.6, "from_the_nearest_Cu_site_A": 0.0, "Bader_charge_e": 0.42}, "over_the_lowest_form_eV": {"r²SCAN": 0.0}}], "lowest_form_over_the_lowest_state_of_In_here_eV": {"r²SCAN": 0.0, "PBEsol": 0.0, "RPBE": 0.0}}, {"defect": "In in place of Cu, with one Cu vacancy", "searched": {"PET-MAD": {"starts": 20, "forms": 5, "paths": 9}, "r²SCAN": {"forms": 2, "paths": 2, "further_tops_looked_at": 1}}, "forms": [{"form": "A", "In": {"neighbours_A": {"Cu": [2.56, 2.56, 2.56, 2.56, 2.61, 2.61, 2.69, 2.69, 2.69, 2.69, 2.76]}, "next_atom_beyond_those_A": 3.38, "Voronoi_volume_A3": 14.1, "from_the_nearest_Cu_site_A": 0.22, "Bader_charge_e": 0.43}, "emptiest_Cu_site_before_it_was_emptied": {"neighbours_A": {"Cu": [2.53, 2.53, 2.53, 2.53, 2.53, 2.53, 2.53, 2.53, 2.53, 2.53, 2.53, 2.53]}, "next_atom_beyond_those_A": 3.58, "Voronoi_volume_A3": 11.4}, "nearest_atom_to_that_site_now_A": 2.31, "In_to_that_A": 2.31, "over_the_lowest_form_eV": {"r²SCAN": 0.0}}, {"form": "B", "In": {"neighbours_A": {"Cu": [2.61, 2.61, 2.61, 2.61, 2.61, 2.62, 2.62, 2.62, 2.62, 2.62, 2.62, 2.62]}, "next_atom_beyond_those_A": 3.56, "Voronoi_volume_A3": 12.7, "from_the_nearest_Cu_site_A": 0.02, "Bader_charge_e": 0.42}, "emptiest_Cu_site_before_it_was_emptied": {"neighbours_A": {"Cu": [2.53, 2.53, 2.53, 2.53, 2.53, 2.53, 2.53, 2.53, 2.53, 2.53, 2.53, 2.53]}, "next_atom_beyond_those_A": 3.58, "Voronoi_volume_A3": 11.4}, "nearest_atom_to_that_site_now_A": 2.43, "In_to_that_A": 4.36, "over_the_lowest_form_eV": {"r²SCAN": 0.29}}], "lowest_form_over_the_lowest_state_of_In_here_eV": {"r²SCAN": 0.86, "PBEsol": 0.96, "RPBE": 0.75}, "main_hops": [{"hop": 1, "between_forms": ["A", "A"], "atoms_that_move_A": [["In", 2.09]], "In_at_the_top": {"neighbours_A": {"Cu": [2.46, 2.46, 2.46, 2.46, 2.78, 2.79, 2.79, 2.79]}, "next_atom_beyond_those_A": 3.32, "Voronoi_volume_A3": 15.6, "Bader_charge_e": 0.5}, "top_over_its_two_ends_eV": {"r²SCAN": [0.43, 0.43]}, "top_over_the_lowest_form_eV": {"r²SCAN": 0.43}}, {"hop": 2, "between_forms": ["A", "B"], "atoms_that_move_A": [["Cu", 2.42]], "Cu_at_the_top": {"neighbours_A": {"Cu": [2.34, 2.34, 2.34, 2.35]}, "next_atom_beyond_those_A": 2.74, "Voronoi_volume_A3": 14.5, "Bader_charge_e": 0.07}, "top_over_its_two_ends_eV": {"r²SCAN": [0.83, 0.54]}, "top_over_the_lowest_form_eV": {"r²SCAN": 0.83}}], "lowest_route_in_any_direction": {"hops_in_a_repeat": 7, "repeat_A": 2.53, "highest_hop": 2, "migration_barrier_eV": {"r²SCAN": 0.83, "PBEsol": 0.84, "RPBE": 0.71}}}, {"defect": "In as an interstitial, or on a site beside an interstitial Cu atom", "not_calculated": "The learned potential put this defect's forms, and any routes that it found, over 1 eV above another's."}], "at_the_boundary": [{"defect": "In on a site", "searched": {"PET-MAD": {"starts": 27, "forms": 11}, "r²SCAN": {"forms": 1}}, "forms": [{"form": "A", "In": {"height_A": 1.99, "neighbours_A": {"Cu": [2.63, 2.63, 2.69, 2.7, 2.74, 2.74, 2.75, 2.75, 2.75, 2.75, 2.75, 2.76, 2.76]}, "next_atom_beyond_those_A": 3.63, "Voronoi_volume_A3": 13.9, "from_the_nearest_Cu_site_A": 0.03, "Bader_charge_e": 0.44}, "over_the_lowest_form_eV": {"r²SCAN": 0.0}}], "lowest_form_over_the_lowest_state_of_In_here_eV": {"r²SCAN": 0.0, "PBEsol": 0.0, "RPBE": 0.0}}, {"defect": "In in place of Cu, with one Cu vacancy", "searched": {"PET-MAD": {"starts": 275, "forms": 253, "paths": 445}, "r²SCAN": {"forms": 21, "paths": 14, "further_tops_looked_at": 9}}, "forms": [{"form": "A", "In": {"height_A": 1.91, "neighbours_A": {"Cu": [2.62, 2.62, 2.69, 2.69, 2.69, 2.69, 2.69, 2.7, 2.8, 2.8, 2.8, 2.8]}, "next_atom_beyond_those_A": 3.61, "Voronoi_volume_A3": 14.5, "from_the_nearest_Cu_site_A": 0.11, "Bader_charge_e": 0.42}, "emptiest_Cu_site_before_it_was_emptied": {"height_A": 0.6, "neighbours_A": {"Cu": [2.43, 2.43, 2.44, 2.46, 2.47, 2.47, 2.53, 2.53, 2.53, 2.53, 2.74]}, "next_atom_beyond_those_A": 3.39, "Voronoi_volume_A3": 11.6}, "nearest_atom_to_that_site_now_A": 2.4, "In_to_that_A": 2.63, "over_the_lowest_form_eV": {"r²SCAN": 0.0}}, {"form": "B", "In": {"height_A": 1.98, "neighbours_A": {"Cu": [2.63, 2.63, 2.69, 2.71, 2.72, 2.74, 2.75, 2.76, 2.76, 2.77, 2.77, 2.77, 2.78]}, "next_atom_beyond_those_A": 3.62, "Voronoi_volume_A3": 14.0, "from_the_nearest_Cu_site_A": 0.07, "Bader_charge_e": 0.44}, "emptiest_Cu_site_before_it_was_emptied": {"height_A": 0.6, "neighbours_A": {"Cu": [2.43, 2.43, 2.44, 2.46, 2.47, 2.47, 2.53, 2.53, 2.53, 2.53, 2.74]}, "next_atom_beyond_those_A": 3.39, "Voronoi_volume_A3": 11.6}, "nearest_atom_to_that_site_now_A": 2.27, "In_to_that_A": 6.14, "over_the_lowest_form_eV": {"r²SCAN": 0.04}}, {"form": "C", "In": {"height_A": 1.96, "neighbours_A": {"Cu": [2.62, 2.62, 2.69, 2.69, 2.71, 2.71, 2.71, 2.79, 2.79, 2.8, 2.82, 2.83]}, "next_atom_beyond_those_A": 3.52, "Voronoi_volume_A3": 14.8, "from_the_nearest_Cu_site_A": 0.12, "Bader_charge_e": 0.43}, "emptiest_Cu_site_before_it_was_emptied": {"height_A": 1.58, "neighbours_A": {"Cu": [2.43, 2.43, 2.48, 2.48, 2.51, 2.51, 2.53, 2.53, 2.53, 2.53, 2.64, 2.68]}, "next_atom_beyond_those_A": 3.57, "Voronoi_volume_A3": 11.3}, "nearest_atom_to_that_site_now_A": 2.37, "In_to_that_A": 2.53, "over_the_lowest_form_eV": {"r²SCAN": 0.05}}, {"form": "D", "In": {"height_A": 1.97, "neighbours_A": {"Cu": [2.67, 2.68, 2.68, 2.69, 2.69, 2.7, 2.73, 2.85, 2.87, 2.87, 2.89, 2.89]}, "next_atom_beyond_those_A": 3.4, "Voronoi_volume_A3": 16.2, "from_the_nearest_Cu_site_A": 0.32, "Bader_charge_e": 0.49}, "emptiest_Cu_site_before_it_was_emptied": {"height_A": 2.01, "neighbours_A": {"Cu": [2.53, 2.53, 2.62, 2.64, 2.65, 2.65, 2.65, 2.65, 2.66, 2.66, 2.68, 2.68, 2.74]}, "next_atom_beyond_those_A": 3.64, "Voronoi_volume_A3": 12.6}, "nearest_atom_to_that_site_now_A": 2.21, "In_to_that_A": 2.21, "over_the_lowest_form_eV": {"r²SCAN": 0.08}}, {"form": "E", "In": {"height_A": 1.99, "neighbours_A": {"Cu": [2.62, 2.63, 2.67, 2.7, 2.71, 2.72, 2.73, 2.74, 2.75, 2.75, 2.76, 2.76, 2.77]}, "next_atom_beyond_those_A": 3.6, "Voronoi_volume_A3": 13.8, "from_the_nearest_Cu_site_A": 0.03, "Bader_charge_e": 0.43}, "emptiest_Cu_site_before_it_was_emptied": {"height_A": 0.6, "neighbours_A": {"Cu": [2.43, 2.43, 2.44, 2.46, 2.47, 2.47, 2.53, 2.53, 2.53, 2.53, 2.74]}, "next_atom_beyond_those_A": 3.39, "Voronoi_volume_A3": 11.6}, "nearest_atom_to_that_site_now_A": 2.35, "In_to_that_A": 3.7, "over_the_lowest_form_eV": {"r²SCAN": 0.11}}, {"form": "F", "In": {"height_A": 0.02, "neighbours_A": {"Cu": [2.5, 2.52, 2.56, 2.57, 2.59, 2.61, 2.63, 2.64, 2.67, 2.83, 2.85, 3.12]}, "next_atom_beyond_those_A": 3.51, "Voronoi_volume_A3": 13.8, "from_the_nearest_Cu_site_A": 0.19, "Bader_charge_e": 0.41}, "emptiest_Cu_site_before_it_was_emptied": {"height_A": 1.02, "neighbours_A": {"Cu": [2.43, 2.43, 2.44, 2.5, 2.5, 2.53, 2.53, 2.62, 2.62, 2.65, 2.65, 2.68]}, "next_atom_beyond_those_A": 3.46, "Voronoi_volume_A3": 11.6}, "nearest_atom_to_that_site_now_A": 2.32, "In_to_that_A": 2.44, "over_the_lowest_form_eV": {"r²SCAN": 0.59}}, {"form": "G", "In": {"height_A": 0.95, "neighbours_A": {"Cu": [2.51, 2.53, 2.56, 2.58, 2.59, 2.65, 2.65, 2.66, 2.68, 2.8, 2.85]}, "next_atom_beyond_those_A": 3.35, "Voronoi_volume_A3": 14.0, "from_the_nearest_Cu_site_A": 0.15, "Bader_charge_e": 0.43}, "emptiest_Cu_site_before_it_was_emptied": {"height_A": 0.04, "neighbours_A": {"Cu": [2.43, 2.43, 2.47, 2.47, 2.53, 2.53, 2.53, 2.53, 2.62, 2.62, 2.65, 2.65]}, "next_atom_beyond_those_A": 3.39, "Voronoi_volume_A3": 11.5}, "nearest_atom_to_that_site_now_A": 2.35, "In_to_that_A": 2.47, "over_the_lowest_form_eV": {"r²SCAN": 0.62}}, {"form": "H", "In": {"height_A": 0.07, "neighbours_A": {"Cu": [2.52, 2.53, 2.57, 2.57, 2.59, 2.6, 2.63, 2.63, 2.73, 2.73, 2.75, 2.75]}, "next_atom_beyond_those_A": 3.35, "Voronoi_volume_A3": 12.9, "from_the_nearest_Cu_site_A": 0.04, "Bader_charge_e": 0.4}, "emptiest_Cu_site_before_it_was_emptied": {"height_A": 1.02, "neighbours_A": {"Cu": [2.43, 2.43, 2.44, 2.5, 2.5, 2.53, 2.53, 2.62, 2.62, 2.65, 2.65, 2.68]}, "next_atom_beyond_those_A": 3.46, "Voronoi_volume_A3": 11.6}, "nearest_atom_to_that_site_now_A": 2.33, "In_to_that_A": 4.44, "over_the_lowest_form_eV": {"r²SCAN": 0.8}}], "main_hops": [{"hop": 1, "between_forms": ["D", "D"], "atoms_that_move_A": [["In", 1.89]], "In_at_the_top": {"height_A": 1.91, "neighbours_A": {"Cu": [2.56, 2.59, 2.6, 2.61, 2.87, 2.88, 2.88, 2.88, 2.89, 2.89]}, "next_atom_beyond_those_A": 3.43, "Voronoi_volume_A3": 17.3, "Bader_charge_e": 0.54}, "top_over_its_two_ends_eV": {"r²SCAN": [0.14, 0.14]}, "top_over_the_lowest_form_eV": {"r²SCAN": 0.23}}, {"hop": 2, "between_forms": ["E", "D"], "atoms_that_move_A": [["Cu", 2.76]], "Cu_at_the_top": {"height_A": 0.64, "neighbours_A": {"Cu": [2.37, 2.38, 2.43, 2.44, 2.62, 2.65, 2.74, 2.94], "In": [2.75]}, "next_atom_beyond_those_A": 3.08, "Voronoi_volume_A3": 14.7, "Bader_charge_e": 0.01}, "top_over_its_two_ends_eV": {"r²SCAN": [0.48, 0.51]}, "top_over_the_lowest_form_eV": {"r²SCAN": 0.59}}, {"hop": 3, "between_forms": ["F", "G"], "atoms_that_move_A": [["In", 2.29]], "In_at_the_top": {"height_A": 0.52, "neighbours_A": {"Cu": [2.43, 2.47, 2.47, 2.54, 2.58, 2.7, 2.75, 2.76, 3.02]}, "next_atom_beyond_those_A": 3.15, "Voronoi_volume_A3": 15.2, "Bader_charge_e": 0.48}, "top_over_its_two_ends_eV": {"r²SCAN": [0.38, 0.35]}, "top_over_the_lowest_form_eV": {"r²SCAN": 0.97}}, {"hop": 4, "between_forms": ["one that isn't listed", "one that isn't listed"], "atoms_that_move_A": [["Cu", 2.33]], "Cu_at_the_top": {"height_A": 1.39, "neighbours_A": {"Cu": [2.28, 2.33, 2.49, 2.53, 2.6, 2.82], "In": [2.8]}, "next_atom_beyond_those_A": 2.97, "Voronoi_volume_A3": 14.9, "Bader_charge_e": 0.09}, "top_over_the_lowest_form_eV": {"r²SCAN": 1.14}}, {"hop": 5, "between_forms": ["one that isn't listed", "one that isn't listed"], "atoms_that_move_A": [["Cu", 2.33]], "Cu_at_the_top": {"height_A": 1.03, "neighbours_A": {"Cu": [2.31, 2.38, 2.4, 2.46, 2.58, 2.69, 2.85], "In": [2.61]}, "next_atom_beyond_those_A": 3.23, "Voronoi_volume_A3": 14.5, "Bader_charge_e": 0.03}, "top_over_the_lowest_form_eV": {"r²SCAN": 1.15}}, {"hop": 6, "between_forms": ["H", "one that isn't listed"], "atoms_that_move_A": [["Cu", 2.21]], "Cu_at_the_top": {"height_A": 1.51, "neighbours_A": {"Cu": [2.38, 2.38, 2.39, 2.4, 2.55, 2.58, 2.76, 2.79, 2.83]}, "next_atom_beyond_those_A": 3.17, "Voronoi_volume_A3": 14.2, "Bader_charge_e": 0.07}, "top_over_the_lowest_form_eV": {"r²SCAN": 1.18}}, {"hop": 7, "between_forms": ["H", "F"], "atoms_that_move_A": [["Cu", 2.45]], "Cu_at_the_top": {"height_A": 0.87, "neighbours_A": {"Cu": [2.3, 2.36, 2.37, 2.53, 2.55, 2.62, 2.8, 2.8]}, "next_atom_beyond_those_A": 3.07, "Voronoi_volume_A3": 14.6, "Bader_charge_e": 0.06}, "top_over_its_two_ends_eV": {"r²SCAN": [0.4, 0.6]}, "top_over_the_lowest_form_eV": {"r²SCAN": 1.2}}], "lowest_route_along_[1-10]": {"hops_in_a_repeat": 5, "repeat_A": {"[1-10]": 2.53, "[22-1]": 0.0}, "highest_hop": 2, "migration_barrier_eV": {"r²SCAN": 0.59, "PBEsol": 0.63, "RPBE": 0.5}}, "lowest_route_along_[22-1]": {"hops_in_a_repeat": 34, "repeat_A": {"[1-10]": 2.53, "[22-1]": 10.73}, "highest_hop": 7, "migration_barrier_eV": {"r²SCAN": 1.2, "PBEsol": 1.21, "RPBE": 1.02}}}, {"defect": "In as an interstitial, or on a site beside an interstitial Cu atom", "searched": {"PET-MAD": {"starts": 174, "forms": 64, "paths": 536}, "r²SCAN": {"forms": 10, "paths": 7, "further_tops_looked_at": 6}}, "forms": [{"form": "A", "In": {"height_A": 1.94, "neighbours_A": {"Cu": [2.58, 2.61, 2.64, 2.68, 2.72, 2.75, 2.75, 2.78, 2.79, 2.81, 2.82, 2.89, 2.91]}, "next_atom_beyond_those_A": 3.56, "Voronoi_volume_A3": 14.3, "from_the_nearest_Cu_site_A": 0.08, "Bader_charge_e": 0.46}, "Cu_atom_farthest_off_a_site": {"height_A": 0.48, "neighbours_A": {"Cu": [2.18, 2.27, 2.28, 2.4, 2.41, 2.46, 2.52, 2.54, 2.62, 2.62]}, "next_atom_beyond_those_A": 2.9, "Voronoi_volume_A3": 10.6, "from_the_nearest_Cu_site_A": 1.14}, "In_to_that_A": 5.07, "host_atoms_well_off_their_sites": 2, "over_the_lowest_form_eV": {"r²SCAN": 0.0}}, {"form": "B", "In": {"height_A": 0.9, "neighbours_A": {"Cu": [2.36, 2.39, 2.39, 2.49, 2.49, 2.63, 2.64, 2.64, 2.86, 2.86, 3.02]}, "next_atom_beyond_those_A": 3.49, "Voronoi_volume_A3": 12.5, "from_the_nearest_Cu_site_A": 1.2, "Bader_charge_e": 0.35}, "Cu_atom_farthest_off_a_site": {"height_A": 0.5, "neighbours_A": {"Cu": [2.26, 2.26, 2.41, 2.42, 2.48, 2.56, 2.57, 2.67, 2.68, 2.84], "In": [2.36]}, "next_atom_beyond_those_A": 3.4, "Voronoi_volume_A3": 11.1, "from_the_nearest_Cu_site_A": 1.2}, "In_to_that_A": 2.36, "host_atoms_well_off_their_sites": 1, "over_the_lowest_form_eV": {"r²SCAN": 1.26}}], "main_hops": [{"hop": 1, "between_forms": ["A", "B"], "atoms_that_move_A": [["Cu", 2.13], ["Cu", 1.69], ["In", 1.68], ["Cu", 0.94], ["Cu", 0.93]], "In_at_the_top": {"height_A": 1.22, "neighbours_A": {"Cu": [2.36, 2.4, 2.42, 2.52, 2.53, 2.64, 2.65, 2.71, 2.81, 2.81]}, "next_atom_beyond_those_A": 3.3, "Voronoi_volume_A3": 12.9, "Bader_charge_e": 0.37}, "top_over_its_two_ends_eV": {"r²SCAN": [1.29, 0.04]}, "top_over_the_lowest_form_eV": {"r²SCAN": 1.29}}], "lowest_route_along_[1-10]": {"hops_in_a_repeat": 5, "repeat_A": {"[1-10]": 2.53, "[22-1]": 0.0}, "highest_hop": 1, "migration_barrier_eV": {"r²SCAN": 1.29, "PBEsol": 1.3, "RPBE": 1.1}}, "lowest_route_along_[22-1]": "None was finished."}], "result": {"in the perfect crystal": {"carried_in_r²SCAN_by": "In in place of Cu, with one Cu vacancy", "activation_energy_eV": {"r²SCAN": 1.69, "PBEsol": 1.79, "RPBE": 1.46}}, "along [1-10]": {"carried_in_r²SCAN_by": "In in place of Cu, with one Cu vacancy", "activation_energy_eV": {"r²SCAN": 1.39, "PBEsol": 1.53, "RPBE": 1.19}}, "along [22-1]": {"carried_in_r²SCAN_by": "In in place of Cu, with one Cu vacancy", "activation_energy_eV": {"r²SCAN": 1.99, "PBEsol": 2.11, "RPBE": 1.71}}, "segregation_energy_eV_negative_if_bound": {"r²SCAN": -0.62, "PBEsol": -0.63, "RPBE": -0.52}, "easiest_top_over_the_lowest_state_in_the_perfect_crystal_eV": {"r²SCAN": 0.77, "PBEsol": 0.9, "RPBE": 0.67}, "easiest_direction_less_the_perfect_crystal_eV": {"r²SCAN": -0.3, "PBEsol": -0.27, "RPBE": -0.28}, "agreement": "The methods agree on the sign. In r²SCAN, PBEsol and RPBE the activation energy is lower along the boundary. They span 0.03 eV, or 10% of the largest.", "with_the_segregation_energy_counted": {"about": "That difference plus the segregation energy is the change in the activation energy of the flux of In, while it's dilute and in equilibrium with the perfect crystal. A strongly bound one soon fills its sites, and then gains less.", "easiest_direction_less_the_perfect_crystal_eV": {"r²SCAN": -0.92, "PBEsol": -0.9, "RPBE": -0.79}, "agreement": "The methods agree on the sign. In r²SCAN, PBEsol and RPBE that flux has a lower activation energy along the boundary. They span 0.13 eV, or 14% of the largest."}, "log10_rates": {"about": "The common logarithm of (kT/h) exp(−E/kT), per second, with that activation energy as E. The prefactor is assumed, and entropies and correlation are left out, so it may be off by a few powers of ten.", "at_100_C": {"easiest direction": {"r²SCAN": -5.9, "PBEsol": -7.8, "RPBE": -3.2, "spread": 4.6}, "perfect crystal": {"r²SCAN": -9.9, "PBEsol": -11.3, "RPBE": -6.8, "spread": 4.5}}, "at_400_C": {"easiest direction": {"r²SCAN": 2.7, "PBEsol": 1.7, "RPBE": 4.2, "spread": 2.5}, "perfect crystal": {"r²SCAN": 0.5, "PBEsol": -0.3, "RPBE": 2.2, "spread": 2.5}}}}, "structures": {"of": "In in place of Cu, with one Cu vacancy, at the boundary, relaxed in r²SCAN", "cell_A": [[10.1135, 0.0, 0.0], [5.0567, 10.727, 0.0], [0.0, 0.0, 22.9923]], "boundary_at_z_A": 11.5, "symbols": "Cu Cu Cu Cu Cu Cu Cu Cu Cu Cu Cu Cu Cu Cu Cu Cu Cu Cu Cu Cu Cu Cu Cu Cu Cu Cu Cu Cu Cu Cu Cu Cu Cu Cu Cu Cu Cu Cu Cu Cu Cu Cu Cu Cu Cu Cu Cu Cu Cu Cu Cu Cu Cu Cu Cu Cu Cu Cu Cu Cu Cu Cu Cu Cu Cu Cu Cu Cu Cu Cu Cu Cu Cu Cu Cu Cu Cu Cu Cu Cu Cu Cu Cu Cu Cu Cu Cu Cu Cu Cu Cu Cu Cu Cu Cu Cu Cu Cu Cu Cu Cu Cu Cu Cu Cu Cu Cu Cu Cu Cu Cu Cu Cu Cu Cu Cu Cu Cu Cu Cu Cu Cu Cu Cu Cu Cu Cu Cu Cu Cu Cu Cu Cu Cu Cu Cu Cu Cu Cu Cu Cu Cu Cu Cu Cu Cu Cu Cu Cu Cu Cu Cu Cu Cu Cu Cu Cu Cu Cu Cu Cu Cu Cu Cu Cu Cu Cu Cu Cu Cu Cu Cu Cu Cu Cu Cu Cu Cu Cu Cu Cu Cu Cu Cu Cu Cu Cu Cu Cu Cu Cu Cu Cu Cu Cu Cu Cu Cu Cu Cu Cu Cu Cu Cu Cu Cu Cu Cu Cu Cu Cu Cu Cu Cu In", "lowest_form_A": [[0.63, 7.99, 0.04], [0.63, 4.64, 0.6], [0.63, 0.58, 1.02], [1.9, 6.6, 1.58], [0.63, 1.24, 21.41], [1.9, 5.94, 21.98], [1.9, 10.0, 22.39], [1.9, 2.62, 22.96], [3.16, 7.99, 0.04], [3.16, 4.64, 0.6], [3.16, 0.58, 1.02], [4.42, 6.6, 1.58], [3.16, 1.24, 21.41], [4.42, 5.94, 21.98], [4.42, 10.0, 22.39], [4.42, 2.62, 22.96], [5.69, 7.99, 0.04], [5.69, 4.64, 0.6], [5.69, 0.58, 1.02], [6.95, 6.6, 1.58], [5.69, 1.24, 21.41], [6.95, 5.94, 21.98], [6.95, 10.0, 22.39], [6.95, 2.62, 22.96], [8.22, 7.99, 0.04], [8.22, 4.64, 0.6], [8.22, 0.58, 1.02], [9.48, 6.6, 1.58], [8.22, 1.24, 21.41], [9.48, 5.94, 21.98], [9.48, 10.0, 22.39], [9.48, 2.62, 22.96], [1.9, 9.21, 2.01], [0.63, 2.75, 2.14], [0.63, 5.03, 3.02], [1.9, 0.84, 3.16], [0.63, 7.47, 3.57], [1.9, 3.26, 4.22], [0.63, 9.76, 4.3], [1.9, 5.73, 5.03], [0.64, 1.41, 5.25], [1.9, 8.05, 5.73], [0.63, 3.95, 6.25], [1.9, 10.37, 6.44], [0.62, 6.32, 7.14], [1.9, 2.09, 7.28], [0.62, 8.65, 7.87], [1.9, 4.46, 8.34], [0.64, 0.31, 8.46], [0.63, 2.58, 9.37], [1.9, 9.53, 9.93], [0.64, 4.69, 10.58], [0.64, 0.68, 10.89], [0.62, 8.18, 11.54], [1.9, 2.67, 11.58], [1.9, 10.16, 12.55], [0.64, 4.12, 13.08], [0.64, 1.5, 13.54], [1.9, 7.94, 13.63], [1.9, 5.69, 14.46], [0.64, 9.87, 14.68], [1.9, 3.27, 15.07], [0.64, 7.45, 15.72], [1.9, 0.97, 15.82], [0.64, 5.0, 16.52], [1.9, 9.31, 16.76], [0.63, 2.68, 17.24], [1.9, 6.77, 17.75], [0.63, 0.37, 17.95], [1.9, 4.4, 18.68], [0.63, 8.62, 18.78], [1.9, 2.1, 19.41], [0.63, 6.19, 19.84], [1.9, 10.4, 19.97], [1.9, 8.11, 20.85], [0.63, 3.85, 20.98], [4.42, 9.21, 2.01], [3.16, 2.75, 2.14], [3.16, 5.03, 3.02], [4.43, 0.84, 3.16], [3.16, 7.47, 3.57], [4.43, 3.26, 4.22], [3.16, 9.76, 4.3], [4.43, 5.73, 5.03], [3.16, 1.41, 5.25], [4.43, 8.04, 5.73], [3.16, 3.95, 6.25], [4.43, 10.36, 6.44], [3.18, 6.32, 7.14], [4.43, 2.1, 7.28], [3.18, 8.65, 7.87], [4.42, 4.52, 8.37], [3.16, 0.31, 8.46], [3.17, 2.58, 9.37], [4.52, 6.86, 9.52], [4.43, 9.47, 9.9], [3.16, 4.69, 10.58], [3.16, 0.68, 10.89], [3.18, 8.18, 11.54], [4.43, 2.69, 11.57], [4.39, 6.11, 12.1], [4.43, 10.17, 12.55], [3.16, 4.12, 13.07], [3.16, 1.5, 13.54], [4.44, 7.98, 13.67], [4.42, 5.69, 14.52], [3.16, 9.87, 14.68], [4.43, 3.26, 15.07], [3.16, 7.45, 15.72], [4.43, 0.96, 15.81], [3.16, 5.0, 16.52], [4.42, 9.31, 16.76], [3.16, 2.68, 17.24], [4.42, 6.77, 17.75], [3.16, 0.37, 17.95], [4.42, 4.4, 18.68], [3.16, 8.62, 18.78], [4.42, 2.1, 19.42], [3.16, 6.19, 19.84], [4.42, 10.4, 19.97], [4.42, 8.11, 20.85], [3.16, 3.85, 20.98], [6.95, 9.21, 2.01], [5.69, 2.75, 2.15], [5.69, 5.03, 3.02], [6.95, 0.84, 3.16], [5.69, 7.47, 3.57], [6.95, 3.27, 4.23], [5.69, 9.76, 4.3], [6.96, 5.73, 5.04], [5.69, 1.42, 5.26], [6.95, 8.04, 5.74], [5.69, 3.96, 6.26], [6.96, 10.35, 6.44], [5.7, 6.32, 7.19], [6.96, 2.11, 7.28], [5.7, 8.61, 7.9], [6.96, 4.53, 8.37], [5.69, 0.33, 8.47], [5.7, 2.61, 9.37], [6.96, 6.87, 9.5], [6.96, 9.46, 9.9], [5.69, 4.76, 10.52], [5.69, 0.7, 10.9], [5.7, 8.12, 11.5], [6.96, 2.71, 11.56], [6.96, 6.1, 12.11], [6.96, 10.15, 12.54], [5.69, 4.14, 13.07], [5.69, 1.51, 13.54], [6.96, 7.98, 13.67], [6.96, 5.69, 14.53], [5.69, 9.89, 14.68], [6.96, 3.26, 15.07], [5.69, 7.46, 15.74], [6.96, 0.96, 15.81], [5.69, 4.99, 16.54], [6.96, 9.31, 16.76], [5.69, 2.68, 17.24], [6.96, 6.76, 17.75], [5.69, 0.37, 17.95], [6.95, 4.39, 18.68], [5.69, 8.62, 18.77], [6.95, 2.1, 19.42], [5.69, 6.19, 19.84], [6.95, 10.4, 19.97], [6.95, 8.11, 20.85], [5.69, 3.85, 20.98], [9.48, 9.21, 2.01], [8.22, 2.75, 2.15], [8.21, 5.03, 3.02], [9.48, 0.84, 3.16], [8.22, 7.47, 3.57], [9.48, 3.26, 4.22], [8.22, 9.76, 4.3], [9.48, 5.73, 5.03], [8.22, 1.42, 5.26], [9.48, 8.04, 5.73], [8.22, 3.96, 6.26], [9.48, 10.36, 6.44], [8.22, 6.32, 7.19], [9.49, 2.1, 7.28], [8.22, 8.61, 7.9], [9.49, 4.53, 8.37], [8.22, 0.33, 8.47], [8.22, 2.61, 9.37], [9.4, 6.86, 9.52], [9.49, 9.47, 9.9], [8.23, 4.76, 10.52], [8.23, 0.7, 10.9], [8.22, 8.12, 11.5], [9.49, 2.69, 11.57], [9.53, 6.11, 12.1], [9.48, 10.17, 12.55], [8.23, 4.14, 13.07], [8.22, 1.51, 13.54], [9.48, 7.98, 13.67], [9.49, 5.69, 14.51], [8.22, 9.89, 14.68], [9.48, 3.26, 15.07], [8.22, 7.46, 15.74], [9.48, 0.96, 15.81], [8.22, 4.99, 16.54], [9.49, 9.31, 16.76], [8.22, 2.68, 17.24], [9.49, 6.76, 17.75], [8.22, 0.37, 17.95], [9.48, 4.4, 18.68], [8.22, 8.62, 18.77], [9.48, 2.1, 19.42], [8.22, 6.19, 19.84], [9.48, 10.4, 19.97], [9.48, 8.11, 20.85], [8.22, 3.85, 20.98], [1.9, 6.84, 9.58]], "top_of_the_easiest_route_A": [[0.63, 7.99, 0.04], [0.63, 4.64, 0.6], [0.63, 0.58, 1.02], [1.9, 6.6, 1.58], [0.63, 1.24, 21.41], [1.9, 5.94, 21.98], [1.9, 10.0, 22.39], [1.9, 2.62, 22.96], [3.16, 7.99, 0.04], [3.16, 4.64, 0.6], [3.16, 0.58, 1.02], [4.42, 6.6, 1.58], [3.16, 1.24, 21.41], [4.42, 5.94, 21.98], [4.42, 10.0, 22.39], [4.42, 2.62, 22.96], [5.69, 7.99, 0.04], [5.69, 4.64, 0.6], [5.69, 0.58, 1.02], [6.95, 6.6, 1.58], [5.69, 1.24, 21.41], [6.95, 5.94, 21.98], [6.95, 10.0, 22.39], [6.95, 2.62, 22.96], [8.22, 7.99, 0.04], [8.22, 4.64, 0.6], [8.22, 0.58, 1.02], [9.48, 6.6, 1.58], [8.22, 1.24, 21.41], [9.48, 5.94, 21.98], [9.48, 10.0, 22.39], [9.48, 2.62, 22.96], [1.9, 9.21, 2.01], [0.63, 2.74, 2.14], [0.62, 5.03, 3.01], [1.9, 0.84, 3.16], [0.63, 7.46, 3.56], [1.9, 3.26, 4.22], [0.63, 9.76, 4.27], [1.88, 5.71, 5.01], [0.64, 1.42, 5.25], [1.89, 8.03, 5.69], [0.63, 3.93, 6.26], [1.89, 10.36, 6.4], [0.62, 6.28, 7.16], [1.9, 2.08, 7.28], [0.62, 8.61, 7.84], [1.91, 4.43, 8.35], [0.64, 0.28, 8.43], [0.64, 2.54, 9.41], [1.9, 9.48, 9.82], [0.65, 4.7, 10.58], [0.63, 0.56, 10.86], [0.64, 8.22, 11.54], [1.9, 2.57, 11.61], [2.11, 6.17, 12.13], [1.88, 10.31, 12.65], [0.65, 4.16, 13.05], [0.64, 1.57, 13.63], [1.88, 8.03, 13.7], [1.9, 5.71, 14.51], [0.63, 9.92, 14.74], [1.9, 3.3, 15.1], [0.63, 7.47, 15.75], [1.9, 0.99, 15.85], [0.63, 5.01, 16.54], [1.9, 9.32, 16.78], [0.63, 2.7, 17.26], [1.9, 6.78, 17.75], [0.63, 0.38, 17.97], [1.9, 4.41, 18.68], [0.64, 8.62, 18.79], [1.9, 2.12, 19.42], [0.64, 6.2, 19.84], [1.9, 10.4, 19.97], [1.9, 8.11, 20.86], [0.63, 3.85, 20.98], [4.42, 9.21, 2.0], [3.16, 2.74, 2.14], [3.16, 5.03, 3.01], [4.42, 0.84, 3.16], [3.16, 7.46, 3.56], [4.43, 3.27, 4.23], [3.16, 9.76, 4.28], [4.43, 5.71, 5.01], [3.16, 1.41, 5.24], [4.44, 8.03, 5.69], [3.17, 3.94, 6.26], [4.44, 10.36, 6.4], [3.18, 6.29, 7.08], [4.42, 2.1, 7.28], [3.17, 8.65, 7.76], [4.43, 4.55, 8.43], [3.17, 0.28, 8.41], [3.17, 2.52, 9.38], [4.5, 6.59, 10.86], [4.43, 9.33, 9.79], [3.19, 4.55, 10.64], [3.16, 0.59, 10.84], [3.14, 8.45, 11.63], [4.43, 2.56, 11.61], [4.43, 10.32, 12.68], [3.16, 4.08, 13.09], [3.18, 1.55, 13.63], [4.44, 7.96, 13.62], [4.42, 5.7, 14.43], [3.17, 9.88, 14.73], [4.44, 3.3, 15.1], [3.18, 7.46, 15.72], [4.43, 1.0, 15.86], [3.17, 5.02, 16.52], [4.43, 9.31, 16.79], [3.16, 2.71, 17.26], [4.43, 6.78, 17.76], [3.16, 0.39, 17.97], [4.43, 4.41, 18.68], [3.16, 8.62, 18.8], [4.43, 2.12, 19.42], [3.16, 6.2, 19.84], [4.42, 10.4, 19.97], [4.42, 8.11, 20.86], [3.16, 3.85, 20.98], [6.96, 9.21, 2.0], [5.69, 2.74, 2.15], [5.69, 5.03, 3.01], [6.95, 0.84, 3.16], [5.69, 7.46, 3.56], [6.95, 3.27, 4.24], [5.69, 9.76, 4.27], [6.96, 5.71, 5.03], [5.69, 1.42, 5.25], [6.96, 8.02, 5.71], [5.69, 3.96, 6.28], [6.96, 10.34, 6.4], [5.7, 6.3, 7.15], [6.96, 2.1, 7.29], [5.71, 8.6, 7.81], [6.95, 4.51, 8.39], [5.68, 0.3, 8.41], [5.68, 2.54, 9.37], [6.78, 6.84, 9.53], [6.97, 9.4, 9.8], [5.74, 4.58, 10.6], [5.7, 0.61, 10.85], [5.75, 8.46, 11.62], [6.97, 2.58, 11.61], [6.8, 6.2, 12.05], [6.99, 10.31, 12.66], [5.69, 4.12, 13.06], [5.69, 1.55, 13.62], [6.99, 8.03, 13.68], [6.95, 5.72, 14.48], [5.69, 9.88, 14.73], [6.96, 3.31, 15.08], [5.68, 7.46, 15.71], [6.96, 0.99, 15.84], [5.69, 5.03, 16.51], [6.95, 9.31, 16.79], [5.7, 2.71, 17.26], [6.95, 6.78, 17.76], [5.69, 0.39, 17.97], [6.95, 4.41, 18.68], [5.69, 8.62, 18.8], [6.96, 2.12, 19.42], [5.69, 6.2, 19.84], [6.95, 10.4, 19.97], [6.95, 8.11, 20.86], [5.69, 3.85, 20.98], [9.48, 9.21, 2.0], [8.22, 2.75, 2.15], [8.22, 5.03, 3.02], [9.48, 0.84, 3.16], [8.22, 7.46, 3.56], [9.48, 3.26, 4.22], [8.22, 9.75, 4.27], [9.48, 5.71, 5.04], [8.22, 1.42, 5.26], [9.48, 8.02, 5.72], [8.22, 3.94, 6.28], [9.48, 10.34, 6.4], [8.21, 6.29, 7.2], [9.49, 2.1, 7.3], [8.22, 8.58, 7.86], [9.49, 4.5, 8.4], [8.24, 0.31, 8.43], [8.21, 2.58, 9.41], [9.39, 6.85, 9.51], [9.49, 9.42, 9.84], [8.22, 4.76, 10.55], [8.25, 0.6, 10.86], [8.22, 8.19, 11.51], [9.49, 2.61, 11.6], [9.52, 6.16, 12.09], [9.49, 10.22, 12.6], [8.21, 4.18, 13.03], [8.22, 1.58, 13.62], [9.49, 8.02, 13.68], [9.49, 5.71, 14.51], [8.24, 9.91, 14.74], [9.48, 3.3, 15.08], [8.22, 7.47, 15.74], [9.49, 0.98, 15.84], [8.22, 5.02, 16.53], [9.48, 9.32, 16.8], [8.22, 2.71, 17.25], [9.48, 6.78, 17.77], [8.22, 0.39, 17.97], [9.48, 4.41, 18.69], [8.22, 8.62, 18.8], [9.48, 2.11, 19.42], [8.22, 6.2, 19.84], [9.48, 10.4, 19.97], [9.48, 8.11, 20.86], [8.22, 3.85, 20.98], [2.11, 6.84, 9.52]]}, "notes_on_the_results": {"doubts": ["For In as an interstitial, or on a site beside an interstitial Cu atom, at the boundary: in this narrow cell it can travel through its periodic image, by a closed row of displaced atoms or by leaving a part of itself behind, which is no lone defect's route. Such forms, and the hops whose proposed paths do so, were set aside. ", "For In as an interstitial, or on a site beside an interstitial Cu atom, at the boundary: the host can rebuild around it into a structure that is 0.28 eV lower in r²SCAN, at the relaxations' settings. That was set aside, so its forms here are only metastable, and a route through rebuilt ones might have a lower top."]}, "run_times": ["search for forms and paths on the learned potential PET-MAD, 26 runs (107 to 217 atoms): 2 to 5,518 s each on 8 vCPUs (AMD EPYC, AMD EPYC 9755).", "search for forms and paths on the learned potential PET-MAD, 3 runs (215 to 217 atoms): 3,550 to 14,020 s each on 16 vCPUs (AMD EPYC 9755).", "force constants on the learned potential PET-MAD, from which DFT's optimiser starts, 30 runs (215 to 217 atoms): 79 to 690 s each on 8 vCPUs (AMD EPYC 9755).", "r²SCAN relaxations of forms, paths and saddles in the DFT code, 36 runs (215 to 217 atoms): 10 to 598 s each on one H100.", "r²SCAN single point, with a search for lower electronic states, in the DFT code, 20 runs (107 to 217 atoms): 34 to 78 s each on one H100.", "PBEsol stresses of the perfect crystal, for its lattice, in the DFT code (1 atoms): 4 s on 16 vCPUs (AMD EPYC).", "PBEsol single point, with a search for lower electronic states, in the DFT code, 8 runs (215 to 217 atoms): 33 to 47 s each on one H100.", "RPBE stresses of the perfect crystal, for its lattice, in the DFT code (1 atoms): 5 s on 16 vCPUs (AMD EPYC).", "RPBE single point, with a search for lower electronic states, in the DFT code, 8 runs (215 to 217 atoms): 35 to 43 s each on one H100.", "r²SCAN single point, with a search for lower electronic states, in the DFT code, 5 runs (107 to 216 atoms): 30 to 57 s each on one H200.", "PBEsol single point, with a search for lower electronic states, in the DFT code (216 atoms): 32 s on one H200.", "RPBE single point, with a search for lower electronic states, in the DFT code (216 atoms): 31 s on one H200.", "r²SCAN relaxations of forms, paths and saddles in the DFT code, 5 runs (107 to 108 atoms): 109 to 259 s each on 8 vCPUs (AMD EPYC).", "PBEsol single point, with a search for lower electronic states, in the DFT code, 4 runs (107 to 108 atoms): 311 to 441 s each on 8 vCPUs (AMD EPYC).", "RPBE single point, with a search for lower electronic states, in the DFT code, 4 runs (107 to 108 atoms): 323 to 346 s each on 8 vCPUs (AMD EPYC).", "r²SCAN single point, with a search for lower electronic states, in the DFT code (108 atoms): 371 s on 16 vCPUs (AMD EPYC)."]}